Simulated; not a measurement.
{"formula": "Co3MnN4", "space_group": "I-42m", "property": "plasma frequency and Fermi velocity", "method": {"name": "r²SCAN", "program": "The DFT code and BoltzTraP2 26.3.1", "known_error": "In our tests on 28 metals, its plasma frequencies missed the measured ones by 13% in the median and were mostly too high, most of all in the magnets Fe and FeSn, at 1.7 and 2.6 times the measured."}, "notes": ["BoltzTraP2 interpolated the bands from 288 irreducible k-points. The sums over the Fermi surface are at 300 K, without spin–orbit coupling. The plasma frequency is Drude's, unscreened. All electrons are taken to have one mean free path λ, which isn't calculated. Correlations that make electrons heavier are left out.", "These are the figures of the magnetic order that is given, and can change much with that order.", "The remaining notes are on the crystal's structure and ground state.", "r²SCAN can give a metal moments that are too large, or that the real one lacks, and can choose the wrong order.", "r²SCAN puts the magnetic metals Cr, Fe and Co too low in energy beside many of their compounds, so this crystal's energy above the hull may be too high."], "caution": "The crystal's structure or ground state is in some doubt; see the notes after the results.", "structure": {"cell": {"a": 4.291, "c": 8.602}, "sites": [["Co", "2a", 0, 0, 0], ["Co", "4d", 0, 0.5, 0.25], ["Mn", "2b", 0, 0, 0.5], ["N", "8i", 0.2413, 0.2413, 0.3785]], "relaxed_in": "r²SCAN", "starting_structure": "a calculated one from the Alexandria database"}, "values": {"plasma_frequency_eV": 2.44, "rms_fermi_velocity_1e5_m_per_s": 2.74, "resistivity_times_mean_free_path_1e-16_ohm_m2": 24.3, "lowest_plasma_frequency_eV": 2.27, "highest_plasma_frequency_eV": 2.52, "resistivity_times_mean_free_path_along_best_axis_1e-16_ohm_m2": 23.4, "resistivity_times_mean_free_path_along_worst_axis_1e-16_ohm_m2": 26.3, "spin_polarisation_of_current_percent": 11}, "ground_state": {"method": "r²SCAN", "program": "dft", "energy_above_hull_meV_per_atom": 106, "magnetic_order": "ferrimagnetic"}, "notes_on_the_results": {"notes": ["The plasma frequency is 2.52 eV in the ab plane and 2.27 along c, with a root mean square of 2.44.", "The resistivity times λ is 23.4 × 10⁻¹⁶ Ω m² in the ab plane and 26.3 along c, with a harmonic mean of 24.3.", "The mean plasma frequency is 1.82 eV for the majority spin and 1.63 eV for the minority spin, which add in squares. In these sums the two spins have 0.14 and 0.16 states per eV and atom, with root-mean-square velocities of 3.01 and 2.49 × 10⁵ m/s. With one relaxation time, the current's spin polarisation is 11%, in favour of the majority spin.", "The remaining notes are on the crystal's structure and ground state.", "Against the structure on which the magnetic orders were first compared, the lowest one's relaxation strains the crystal by up to 1.2%."]}, "run_times": {"this_property": ["r²SCAN single point with band energies, 3 runs (8 atoms, 1,024 k-points, spin-polarised): from 12 s (bands at 100 k-points) to 27 s (bands at 320 k-points) on 16 vCPUs (AMD EPYC), summing to 60 s.", "BoltzTraP2, band interpolation and Boltzmann transport, 2 runs (8 atoms, 10 bands): 6 s (100 irreducible k-points) and 7 s (288 irreducible k-points) on 4 vCPUs (AMD EPYC).", "Together these used 17 vCPU-minutes."]}}